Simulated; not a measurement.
{"formula": "MgHgTe2", "space_group": "I-42d", "property": "point defect", "of": {"defect": "F on Te's site"}, "method": {"name": "HSE06 supercell at one k-point, with the atoms held where r²SCAN+rVV10 left them after a search in PBEsol, and corrected for its size", "program": "VASP 6.6.1, with our DFT code for the band gap and the permittivities, and pydefect 0.10.1 for the correction"}, "notes": ["Charges from +1 to −3 were calculated, in a supercell of 48 atoms whose images lie 12.1 Å apart. There, at one mean-value k-point, away from Γ, VASP relaxed 21 defect structures with PBEsol, and then, with r²SCAN+rVV10, the best at each charge that the defect held. A relaxation stops, often at its first step in the second functional, once it is predicted to gain under 4 meV more in the first or 8 meV in the second, and that gain is counted. One that runs out of steps may have up to 50 meV left. The size correction (after Kumagai and Oba) uses a static permittivity of 12.3 to 13.8 by axis.", "Only the nearest neighbours are listed, so longer bonds may be left out.", "The remaining notes are on the crystal's structure and ground state.", "The gap in r²SCAN+rVV10 is typically 20 to 30% too narrow, by our tests.", "With spin–orbit coupling a gap in r²SCAN+rVV10 is usually too narrow, so it needn't be nearer the real one than the gap without."], "caution": "Some of these results are doubtful; see the notes after them.", "structure": {"cell": {"a": 6.464, "c": 13.029}, "sites": [["Mg", "4a", 0, 0, 0], ["Hg", "4b", 0, 0, 0.5], ["Te", "8d", 0.2431, 0.25, 0.125]], "relaxed_in": "r²SCAN+rVV10", "starting_structure": "a calculated one from the Alexandria database"}, "values": {"host_band_gap_eV": 1.63, "stable_charges": [1, -1], "transition_levels": [{"charges": "+1/-1", "above_valence_band_eV": 1.34, "below_conduction_band_eV": 0.29}]}, "ground_state": {"method": "r²SCAN+rVV10", "program": "our DFT code", "energy_above_hull_meV_per_atom": 15, "magnetic_order": "none"}, "notes_on_the_results": {"notes": ["VASP then ran HSE06 on six of the defect's structures and on the perfect cell, with the atoms held. Those are the states that were stable in r²SCAN or might become so, and the hybrid hasn't tested any other charge. The valence-band top is the perfect cell's highest level, moved by r²SCAN's step from its k-point to the true top, and the gap of 1.6 eV is HSE06's by our DFT code. These values leave out spin–orbit coupling, which narrows the ground state's gap by 0.24 eV.", "As the Fermi level rises through the gap, the defect's charge goes from +1 to −1. (+1/−1) lies 1.34 eV above the valence-band top and 0.29 eV below the conduction-band bottom. It takes more than one electron at once (negative U), and there the charge 0 lies 0.28 eV higher by a hydrogen-like estimate.", "Counting from the valence-band top, the study from r²SCAN+rVV10's energies, in the same gap, has (+1/−1) at 1.09 eV; (−1/−3) at 1.59 eV.", "At a charge of +1, it has 2 Mg at 1.91 Å, where Te had 2 Mg at 2.78 Å and 2 Hg at 2.83 Å (of which 2 Hg are now 4.26 to 4.34 Å away), and lies 1.1 Å off the site, and 2 Hg atoms have moved 0.7 to 0.8 Å away from the defect's site. At a charge of −1, it has 2 Mg at 1.90 Å, where Te had 2 Mg at 2.78 Å and 2 Hg at 2.83 Å (of which 2 Hg are now 3.36 to 3.47 Å away), and lies 1.4 Å off the site, and one Hg atom has moved 1.1 Å towards the defect's site.", "Another form of this crystal is 3 meV per atom lower, so this one may be unstable to a distortion that this supercell can't hold."], "on_the_method": {"known_error": "Twenty donors' levels were 0.13 eV from measured ones on average, but the eight deeper than 0.1 eV were 0.3 off and the worst 1.2."}}, "run_times": {"this_property": ["Our DFT code, r²SCAN single point, 2 runs (8 atoms): 9 s (32 k-points) and 13 s (147 k-points) on 4 vCPUs (AMD EPYC).", "Our DFT code, r²SCAN single point with band energies, 3 runs (8 atoms): from 9 s (32 k-points, bands at 3 k-points) to 14 s (75 k-points, bands at 4 k-points) on 4 vCPUs (AMD EPYC), summing to 36 s.", "Our DFT code, HSE06 single point (8 atoms, 75 k-points): 50 s on 16 vCPUs (AMD EPYC).", "Our DFT code, r²SCAN DFPT Γ-point phonons, permittivity and Born charges with their ground state (8 atoms, 75 k-points, further k-points of its own for the field's response): 32 s on 16 vCPUs (AMD EPYC).", "pydefect, finite-size charge corrections, 29 runs: 2 to 3 s each on 4 vCPUs (AMD EPYC), summing to 70 s.", "Its runs, timed or not, include those on the perfect crystal, and the semilocal search for the defect's structures."]}}